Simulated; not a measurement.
{"formula": "Ca2Ir2InGa3", "space_group": "Cm", "property": "Mössbauer parameters", "of": {"nucleus": "193Ir"}, "method": {"name": "r²SCAN", "program": "dft", "known_error": "These runs use's own PAW data, which differ from the ground state's."}, "notes": ["Spin–orbit coupling is left out, which can move the gradients at and beside Ir and In. In our tests it moved some heavy elements' by next to nothing, and Bi's in Bi₂Se₃ by over half."], "structure": {"cell": {"a": 10.496, "b": 4.152, "c": 7.359, "beta": 90.33}, "sites": [["Ca", "2a", 0, 0, 0], ["Ca", "2a", 0.1287, 0, 0.5246], ["Ir", "2a", 0.2741, 0, 0.0138], ["Ir", "2a", 0.8445, 0, 0.534], ["In", "2a", 0.4234, 0, 0.3177], ["Ga", "2a", 0.3987, 0, 0.717], ["Ga", "2a", 0.7193, 0, 0.8293], ["Ga", "2a", 0.7249, 0, 0.2182]], "relaxed_in": "r²SCAN", "starting_structure": "a calculated one from the Open Quantum Materials Database"}, "values": {"sites": {"Ir1": {"isomer_shift_mm_per_s": 0.7, "quadrupole_splitting_mm_per_s": 1.88, "Vzz_1e21_V_per_m2": 12.2, "asymmetry": 0.07, "Vzz_axis": "at 80° to its shortest bond (to Ga)"}, "Ir2": {"isomer_shift_mm_per_s": 0.71, "quadrupole_splitting_mm_per_s": 1.39, "Vzz_1e21_V_per_m2": 8.75, "asymmetry": 0.45, "Vzz_axis": "along a"}}, "mean_isomer_shift_mm_per_s": 0.71}, "ground_state": {"method": "r²SCAN", "program": "dft", "energy_above_hull_meV_per_atom": 41, "magnetic_order": "none"}, "notes_on_the_results": {"notes": ["The parameters are for atoms at rest. Velocities are for the γ ray of 73 keV. The splitting has the sign of eQVzz, for the ground level's tabulated quadrupole moment Q of +751 mb (Stone, IAEA, INDC(NDS)-0833, 2021). A site's number counts its element's sites in the structure's order.", "By Löwdin's projections in the DFT code, Ir1's d orbitals hold 8.20 electrons, and dxy + dx²−y² − (dxz + dyz)/2 − dz² is −0.12, with z along the axis of Vzz; Ir2's d orbitals hold 8.22 electrons, and dxy + dx²−y² − (dxz + dyz)/2 − dz² is −0.10, with z along the axis of Vzz. These counts move charge from anions to cations, so they compare only between sites with like neighbours, and to about 0.03 electron. A positive imbalance makes Vzz more positive, but uneven p orbitals, which aren't counted, often outweigh it.", "The isomer shift is against Ir metal, from the density at the nucleus by a straight line that is fitted to the measured shifts of 7 sites. So few sites make the known error itself unsure, and five of them are complex ions, which we calculated in salts of our own choice."]}, "run_times": {"this_property": ["r²SCAN single point with electric field gradients (8 atoms, 2,520 k-points): 46 s on 16 vCPUs (Intel Xeon).", "r²SCAN single point with electric field gradients on a coarser k-mesh as a check (8 atoms, 1,296 k-points): 3.1 min on 4 vCPUs (Intel Xeon).", "r²SCAN single point (8 atoms, 576 k-points): 23 s on 16 vCPUs (AMD EPYC).", "Together these used 31 vCPU-minutes."]}}